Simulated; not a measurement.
{"formula": "CsCe2CuSeS3", "space_group": "Cmcm", "property": "effective masses", "method": {"name": "r²SCAN+rVV10 without spin–orbit coupling or phonons, as the bare bands' conductivity masses, averaged over each edge's carriers at 300 K", "program": "The DFT code and BoltzTraP2 26.3.1", "known_error": "We have no test on magnets or on bands as narrow as its holes', whose masses depend strongly on the functional, and whose real carriers often hop as small polarons."}, "notes": ["A carrier's mass is the harmonic mean over directions.", "The distance to the next band is the least at one k-point, among the states within 0.1 eV of the edge.", "The moments are held in their order, which a real crystal may have lost at 300 K. Another order, even of nearly the same energy, can halve or double a heavy mass.", "Values are capped at 50 mₑ. A heavier mass is only rough, and the interpolation's noise can make it far too light.", "Coordinates of k are in the reciprocal axes of the conventional cell.", "The remaining notes are on the crystal's structure and ground state.", "r²SCAN leaves the 4f electron of trivalent Ce at the Fermi level, which can make an insulator a metal. A partly filled 4f shell has several states in r²SCAN, and a calculation can end in one that is up to 0.1 eV per atom above the lowest.", "Beside the open 4f shell of trivalent Ce, Eu or Yb, the gap in r²SCAN+rVV10 usually opens at the 4f levels, and was 4 to 8 times too narrow in our tests on five oxides.", "r²SCAN+rVV10 can choose the wrong magnetic order, or give one to a crystal that really has none."], "caution": "Some of these results are doubtful; see the notes after them.", "values": {"electron_mass_mₑ": 0.89, "electron_masses_by_direction_mₑ": {"along a": 0.52, "along b": 0.98, "along c": 2.3}, "electron_density_of_states_mass_mₑ": 0.99, "effective_density_of_conduction_states_at_300_K_per_cm3": 2.5e+19, "conduction_bottom_at": "zone-boundary point k = (0, 1, 0)", "distance_to_the_next_conduction_band_of_its_spin_eV": 0.0, "hole_mass_mₑ": "over 50", "hole_masses_by_direction_mₑ": {"along a": 29, "along c": "over 50", "along b": "over 50"}, "hole_density_of_states_mass_mₑ": 30, "effective_density_of_valence_states_at_300_K_per_cm3": 4.1e+21, "valence_top_at": "zone-boundary point k = (0.5, 0.5, 0)", "distance_to_the_next_valence_band_of_its_spin_eV": 0.0}, "structure": {"cell": {"a": 4.181, "b": 14.632, "c": 14.129}, "sites": [["Cs", "4c", 0, 0.0999, 0.25], ["Ce", "8f", 0, 0.3609, 0.0611], ["Cu", "4c", 0, 0.8287, 0.25], ["Se", "4a", 0, 0, 0], ["S", "4c", 0, 0.4114, 0.25], ["S", "8f", 0, 0.2586, 0.6119]], "relaxed_in": "r²SCAN+rVV10", "starting_structure": "a calculated one from the Open Quantum Materials Database"}, "ground_state": {"method": "r²SCAN+rVV10", "program": "dft", "energy_above_hull_meV_per_atom": 0, "magnetic_order": "antiferromagnetic", "kind_of_order_is_decided_in_this_method": false}, "notes_on_the_results": {"notes": ["Holes, whose edge lies at the zone-boundary point k = (0.5, 0.5, 0): 29.1 mₑ along a, 4500 along c and 21000 along b, with a harmonic mean of 87. Their density-of-states mass, with all bands and valleys, is 29.7 mₑ. Two bands of one spin meet at the edge, to within 5 meV.", "HSE06 puts the valence top at zone-boundary point k = (0, 1, 0.5), so the holes' masses may differ from these.", "The gap of these bands, 0.43 eV, is well under HSE06's, 2.07, so their edges may be other states than the real ones, or have other shapes.", "The conduction band may be cerium's 4f, which r²SCAN misplaces.", "The remaining notes are on the crystal's structure and ground state.", "The magnetic order is undecided, since the lowest states are too close to rank with confidence.", "The gap depends on the order: in r²SCAN+rVV10 and on the same k-points, another state, with a net moment of 2.0 μB per formula unit, has a gap that is 0.13 eV narrower."]}, "run_times": {"this_property": ["r²SCAN+rVV10 single point with band energies, 6 runs (16 atoms, 96 k-points, spin-polarised): from 4.4 min (bands at 110 k-points) to 8.0 min (bands at 320 k-points) on 16 vCPUs (Intel Xeon), summing to 37 min.", "BoltzTraP2, band interpolation and Boltzmann transport (16 atoms, 8 bands, 212 irreducible k-points): 5 s on 4 vCPUs (Intel Xeon).", "Together these used 10 vCPU-hours."]}}